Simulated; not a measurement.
{"formula": "Cu2Ge", "space_group": "P-62m", "property": "relaxed structure and formation energy", "method": {"name": "r²SCAN", "program": "dft", "known_error": "On alloys and other crystals with few anions or none in our tests, it missed measured formation enthalpies by 0.05 eV per atom and volumes by 1.5% on average. Its competing phases and elements may have used any of our builds. Put on one zero, their energies agreed within 0.13 meV per atom in nine of ten, but about one magnetic run in fifty ended in another state."}, "notes": ["A learned potential took the relaxation's first steps, and DFT finished it. No distortion of lower symmetry was looked for, except any that an order of spins or orbitals brings, so the crystal may be unstable against one.", "The hull is built from a list of measured and predicted phases of these elements, in the same method. Most of those were relaxed by a learned potential and then loosely by DFT, which in a few left the potential's cell as it was.", "In our tests the cohesive energies of 22 transition metals missed by 0.4 eV per atom on average, and a compound carries its elements' errors in proportion.", "The states at the Fermi level are averaged over about 0.1 eV.", "A label such as Cu1 counts that element's sites, in the structure's order.", "The formation energy is relative to fcc Cu and diamond Ge."], "structure": {"cell": {"a": 7.015, "c": 2.775}, "sites": [["Cu", "3f", 0.3649, 0, 0], ["Cu", "3g", 0.6978, 0, 0.5], ["Ge", "1a", 0, 0, 0], ["Ge", "2d", "1/3", "2/3", 0.5]], "relaxed_in": "r²SCAN", "before_relaxation": {"source": "a calculated one from the Alexandria database", "space_group": "P-62m", "cell": {"a": 7.159, "c": 2.759}, "sites": [["Cu", "3f", 0.364, 0, 0], ["Cu", "3g", 0.6972, 0, 0.5], ["Ge", "1a", 0, 0, 0], ["Ge", "2d", "1/3", "2/3", 0.5]]}}, "values": {"formation_energy_eV_per_atom": 0.12, "energy_above_hull_meV_per_atom": 120, "cohesive_energy_eV_per_atom": 3.77, "band_gap_eV": 0.0, "states_at_fermi_level_per_eV_per_atom": 0.27, "unenhanced_sommerfeld_coefficient_mJ_per_K2_per_mol_of_atoms": 0.63, "density_g_per_cm3": 8.41, "volume_Å3_per_atom": 13.14, "magnetic_order": "none", "dimensions_of_bonding": 3, "is_polar": false, "nearest_neighbours_Å": {"Cu–Ge": 2.45}, "neighbours": {"Cu1": "5 Ge (1 at 2.56 and 4 at 2.63 Å) and 8 Cu (2 at 2.72, 4 at 2.75 and 2 at 2.77 Å)", "Cu2": "4 Ge (2 at 2.45 and 2 at 2.53 Å) and 8 Cu (2 at 2.72, 4 at 2.75 and 2 at 2.77 Å) [anticuboctahedron]", "Ge1": "9 Cu (6 at 2.53 and 3 at 2.56 Å) and 2 Ge at 2.77 Å", "Ge2": "9 Cu (3 at 2.45 and 6 at 2.63 Å) and 2 Ge at 2.77 Å"}, "lowest_mixture_of_other_formulas": [{"formula": "Cu", "share_of_atoms": 0.667}, {"formula": "Ge", "share_of_atoms": 0.333}], "energy_above_that_mixture_meV_per_atom": 120}, "notes_on_the_results": {"notes": ["Another structure of this formula, one from Alexandria in space group P4/nmm, lies 39 meV per atom below the crystal. That structure has a formation energy of 0.081 eV per atom and 13.6 Å³ per atom, and is listed with 6 atoms in its primitive cell. On its own mesh of k-points, that structure's gap is zero in r²SCAN.", "No lower state came from starting with parallel spins."]}, "run_times": {"relaxation_and_ground_state": ["The learned potential PET-MAD, first guess at the structure, which DFT may not use (9 atoms): 11 s on 4 vCPUs (AMD EPYC).", "r²SCAN single point, 5 runs (9 atoms): from 10 s (325 k-points, light settings) to 23 s (882 k-points) on 4 vCPUs (AMD EPYC), summing to 84 s.", "r²SCAN relaxation (9 atoms, 351 k-points, 6 steps): 30 s on 4 vCPUs (AMD EPYC).", "r²SCAN relaxation (9 atoms, 882 k-points, 5 steps): 12 s on 16 vCPUs (AMD EPYC).", "r²SCAN single point with band energies (9 atoms, 504 k-points, bands at 190 k-points): 13 s on 16 vCPUs (AMD EPYC).", "Together these used 15 vCPU-minutes."]}}